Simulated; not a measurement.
{"formula": "Sr(SCN)2", "space_group": "C2/c", "property": "electronic permittivity and Born charges", "method": {"name": "HSE06 perturbation theory, with the ions held, on the structure from r²SCAN", "program": "dft", "known_error": "In our tests of HSE06 on 19 crystals without moments, the electronic permittivity was typically 2% from the measured one, and at worst 35% too low."}, "notes": ["Those differ slightly, which adds to the error of any difference between the runs, and can by itself fail a check.", "The indices and the reflectance, at normal incidence, hold well below the gap and above the vibrations, and the polarisability is by Clausius and Mossotti's relation. A single permittivity is a mean over directions, and the single index and the reflectance follow from the mean electronic permittivity. The principal indices are listed lowest first, and the birefringence is their spread.", "Tensors have x along a and y in the plane of a and b, and a Born tensor is that of the atom at its site's listed position, with a row for each direction of the field.", "The structure's stability wasn't tested in HSE06.", "The remaining notes are on the crystal's structure and ground state.", "The gap in r²SCAN is typically 20 to 30% too narrow, by our tests."], "caution": "Some of these results are doubtful; see the notes after them.", "values": {"electronic_permittivity": 3.18, "refractive_index": 1.78, "principal_refractive_indices": [1.611, 1.819, 1.907], "birefringence": 0.295, "reflectance_below_the_gap": 0.079, "electronic_polarisability_Å3_per_formula_unit": 13.5, "electronic_permittivity_tensor": [[3.1, 0, -0.32], [0, 3.64, 0], [-0.32, 0, 2.81]], "born_charges_e": [{"site": "Sr", "mean": 2.76, "tensor": [[2.7, 0, -0.2], [0, 3.09, 0], [-0.19, 0, 2.48]]}, {"site": "C", "mean": 0.99, "tensor": [[0.75, 1.14, -0.56], [1.16, 1.76, -0.85], [-0.58, -0.88, 0.45]]}, {"site": "N", "mean": -1.49, "tensor": [[-1.16, -0.85, 0.37], [-0.82, -2.09, 0.33], [0.4, 0.53, -1.23]]}, {"site": "S", "mean": -0.87, "tensor": [[-0.95, 0.24, 0.29], [0.26, -1.21, -0.39], [0.27, -0.39, -0.46]]}]}, "structure": {"cell": {"a": 10.012, "b": 6.613, "c": 8.127, "beta": 90.42}, "sites": [["Sr", "4e", 0, 0.095, 0.25], ["C", "8f", 0.1182, 0.3594, 0.8957], ["N", "8f", 0.0592, 0.2187, 0.9467], ["S", "8f", 0.2012, 0.4502, 0.3228]], "relaxed_in": "r²SCAN", "starting_structure": "a measured one from the Crystallography Open Database"}, "ground_state": {"method": "r²SCAN", "program": "dft", "energy_above_hull_meV_per_atom": 144, "magnetic_order": "none"}, "notes_on_the_results": {"notes": ["The field's k-mesh was a little too coarse. So HSE06's response is corrected by two thirds of the change that r²SCAN shows from that mesh to a converged one, since HSE06's electronic permittivity changed by about that share in our tests. Uncorrected, the mean electronic permittivity is 3.16."]}, "run_times": {"this_property": ["HSE06 single point (14 atoms, 16 k-points): 11 s on 16 vCPUs (AMD EPYC).", "HSE06 DFPT permittivity and Born charges with their ground state (14 atoms, 16 k-points): 7.0 min on 16 vCPUs (AMD EPYC).", "r²SCAN DFPT permittivity and Born charges with their ground state (14 atoms, 16 k-points): 26 s on 16 vCPUs (AMD EPYC).", "r²SCAN DFPT permittivity and Born charges with their ground state (14 atoms, 45 k-points, further k-points of its own for the field's response): 9 s on 16 vCPUs (AMD EPYC).", "Together these used 2.1 vCPU-hours."]}}